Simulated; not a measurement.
{"formula": "ZnTiN2", "space_group": "P3m1", "property": "surface energy and band edges", "of": {"face": "(1 0 -1 1)", "terminations": ["N, with Ti at 0.37 Å beneath it as cut", "Zn, with N at 0.30 Å beneath it as cut"]}, "method": {"name": "r²SCAN on a slab", "program": "dft"}, "notes": ["The cut breaks 11.2 Ti–N (2.00 to 2.18 Å) and 5.6 Zn–N (2.07 Å) bonds per nm², for the two new faces together.", "The slab's two sides differ, so its energy and stress are their means, and any pair of numbers is in the order of the terminations.", "The slab is bare and stoichiometric. A learned potential (PET-OMat) chose its cut.", "The remaining notes are on the crystal's structure and ground state.", "The gap in r²SCAN is typically 20 to 30% too narrow, by our tests."], "caution": "Some of these results are doubtful; see the notes after them.", "structure": {"cell": {"a": 3.065, "c": 5.201}, "sites": [["Zn", "1a", 0, 0, 0], ["Ti", "1b", "1/3", "2/3", 0.4513], ["N", "1a", 0, 0, 0.6289], ["N", "1c", "2/3", "1/3", 0.205]], "relaxed_in": "r²SCAN", "starting_structure": "a calculated one from the Alexandria database", "slab": {"atoms": 40, "thickness_A": 23.6, "surface_cell": {"a": 3.07, "b": 6.04, "gamma": 75.3}}}, "values": {"mean_surface_energy_J_per_m2": null, "ionisation_energy_eV": null, "electron_affinity_eV": null}, "ground_state": {"method": "r²SCAN", "program": "dft", "energy_above_hull_meV_per_atom": 44, "magnetic_order": "none"}, "notes_on_the_results": {"notes": ["As cut, the slab has an electric field inside, from a polar cut or from charge that passes between its sides, and it wasn't relaxed. Another termination of this face needn't have one. Such a field tilts a slab's levels, and makes its energy depend on its thickness. So its figures are unreliable, and none is given as a value.", "The remaining notes are on the crystal's structure and ground state.", "The crystal lies 44 meV per atom above another structure of this formula, one from the Materials Project in space group Pna2_1."], "on_the_method": {"known_error": "None applies, since it gives no value."}}, "run_times": {"this_property": ["The learned potential PET-OMat, first guess at the structure, which DFT may not use (4 atoms): 14 s on 4 vCPUs (AMD EPYC).", "The learned potential PET-OMat, screening and relaxations of candidate slabs, 5 runs (at most 128 atoms): from 45 s (1 face) to 3.5 min (12 faces) on 16 vCPUs (AMD EPYC), summing to 9.1 min.", "r²SCAN single point, 8 runs (cell with vacuum): from 15 s (48 atoms, 14 k-points) to 1.7 min (40 atoms, 162 k-points) on 16 vCPUs, summing to 6.0 min.", "r²SCAN single point, 10 runs: from 5 s (4 atoms, 256 k-points) to 2.1 min (4 atoms, 4,950 k-points) on 4 vCPUs (Intel Xeon), summing to 6.7 min.", "r²SCAN relaxation in a fixed cell, 2 runs (16 k-points, cell with vacuum): 21 s (28 atoms, 7 steps) and 50 s (44 atoms, 9 steps) on 16 vCPUs (Intel Xeon).", "r²SCAN single point with band energies (44 atoms, 16 k-points, bands at 38 k-points, cell with vacuum): 58 s on 16 vCPUs (Intel Xeon).", "r²SCAN single point with band energies, 2 runs (4 atoms, bands at 1 k-point): 5 s (196 k-points) and 6 s (375 k-points) on 4 vCPUs (Intel Xeon).", "HSE06 single point with band energies (4 atoms, 375 k-points, bands at 2 k-points): 11 s on 16 vCPUs (AMD EPYC).", "HSE06 single point (28 atoms, 9 k-points, cell with vacuum): 38 s on 16 vCPUs (Intel Xeon).", "Together these used 5.3 vCPU-hours.", "These runs were for 5 cuts of its faces together."]}}